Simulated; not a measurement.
{"formula": "HfZr6Zn2", "space_group": "P-1", "property": "electric field gradients and quadrupole couplings", "method": {"name": "r²SCAN", "program": "dft", "known_error": "In our tests on 74 crystals, 83 quadrupole couplings of various elements lay typically 10% from the measured ones, and within 25% four times in five, though small ones can be far off."}, "notes": ["The gradients are for atoms at rest. Vzz is the tensor's principal value of largest size. A coupling is the size of eQVzz/h, for the isotope's tabulated quadrupole moment Q (Stone, IAEA, INDC(NDS)-0833, 2021). A site's number counts its element's sites in the structure's order.", "Spin–orbit coupling is left out, which can move the gradients at and beside Hf. In our tests it moved some heavy elements' by next to nothing, and Bi's in Bi₂Se₃ by over half."], "caution": "Some of these results are doubtful; see the notes after them.", "structure": {"cell": {"a": 5.174, "b": 5.438, "c": 7.129, "alpha": 74.21, "beta": 77.05, "gamma": 84.66}, "sites": [["Hf", "1a", 0, 0, 0], ["Zr", "2i", 0.1268, 0.5564, 0.7629], ["Zr", "2i", 0.2345, 0.1352, 0.55], ["Zr", "2i", 0.4423, 0.2152, 0.1046], ["Zn", "2i", 0.3159, 0.6824, 0.3221]], "relaxed_in": "r²SCAN", "starting_structure": "a calculated one from the Alexandria database"}, "values": {"sites": {"Hf": {"Vzz_1e21_V_per_m2": 7.84, "asymmetry": 0.9, "isotope": "177Hf", "quadrupole_coupling_size_MHz": 639, "highest_NQR_line_MHz": 125}, "Zr1": {"Vzz_1e21_V_per_m2": 4.55, "asymmetry": 0.72, "isotope": "91Zr", "quadrupole_coupling_size_MHz": 19.4, "highest_NQR_line_MHz": 5.36}, "Zr2": {"Vzz_1e21_V_per_m2": 6.46, "asymmetry": 0.3, "isotope": "91Zr", "quadrupole_coupling_size_MHz": 27.5, "highest_NQR_line_MHz": 8.11}, "Zr3": {"Vzz_1e21_V_per_m2": -5.12, "asymmetry": 0.72, "isotope": "91Zr", "quadrupole_coupling_size_MHz": 21.8, "highest_NQR_line_MHz": 6.04}, "Zn": {"Vzz_1e21_V_per_m2": 1.27, "asymmetry": 0.33, "Vzz_axis": "towards a neighbouring Hf", "isotope": "67Zn", "quadrupole_coupling_size_MHz": 3.74, "highest_NQR_line_MHz": 1.1}}}, "ground_state": {"method": "r²SCAN", "program": "dft", "energy_above_hull_meV_per_atom": 113, "magnetic_order": "none"}, "notes_on_the_results": {"notes": ["At Hf, Zr1, Zr2 and Zr3, a coarser mesh of k-points may change the gradient by up to a quarter, or by 0.04 × 10²¹ V/m² where it is small.", "Where the asymmetry is near 1, Vzz's sign and axis say little.", "The remaining notes are on the crystal's structure and ground state.", "Started from a learned potential's guess instead, DFT relaxes the crystal into another form, with space group C2/m and 21.17 Å³ per atom, which is 7 meV per atom lower, and which the energy above the hull doesn't count."]}, "run_times": {"this_property": ["r²SCAN single point with electric field gradients, 2 runs (9 atoms): 28 s (1,056 k-points) and 85 s (2,400 k-points) on 16 vCPUs (AMD EPYC)."]}}